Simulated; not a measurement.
{"material": "amorphous B₀.₇Hf₀.₃O₁N₀.₄₃ on monolayer MoS₂", "family": "amorphous insulators on monolayer channels", "design": {"channel": "MoS2", "host": "B", "guest": "Hf", "share": 0.3, "nitrogen": 0.3}, "what": "one periodic stack of amorphous B₀.₇Hf₀.₃O₁N₀.₄₃ and monolayer MoS₂, with two interfaces", "formula": "Hf17Mo12B39H8N25O59S24", "method": "A stack is periodic, with one perfect trigonal prismatic sheet of 12 formula units between the two faces of a film of the insulator. The film was melted and quenched alone by the learned potential PET-MAD, with every mass set to 25 u, and four hydrogens on each face, which extra anions balance (two H₂O in an oxide). Restraints kept it within 21 Å, the anions apart, and each hydrogen on an anion near its face. That potential, with D3's dispersion, laid the sheet on the film and set the stack's height. Then r²SCAN+rVV10 relaxed its atoms for up to about eight steps at Γ, and r²SCAN at one other k-point lined up the sheet and the film's middle by the potentials at their atoms. The insulator's edges are medians over 6 cells of the glass alone, which PET-MAD quenched and r²SCAN relaxed. They are from PBE0 with 1/ε∞ of exact exchange, in one snapshot of PET-MAD's zero-point and 300 K vibrations. The sheet is cut from the 2H crystal, as r²SCAN+rVV10 relaxes that. Its edges are the free sheet's in HSE06, each moved as spin–orbit coupling moves r²SCAN's. The code is our DFT code, but for the crystal, the spin–orbit shifts and the glass's ε∞, which are VASP's.", "check_against_measurements": {"summary": "This method failed its check, against 20 barriers for holes by photoemission on MoS₂ and WS₂ of one or more layers. A change of insulator was 1.31 eV off (root mean square), where 0.5 was allowed and predicting no change gives 1.28. The values were 1.0 eV off, and the worst, one each of TiO₂ and ZnO, 2.5 eV. Three changes of channel on silica were 0.95 eV off, against 0.57. Six conduction edges by internal photoemission were from 0.4 eV too low to 1.4 eV too high. These figures are from before hydrogen was tethered to the anions in the melt. The channel's gap, which the barrier for electrons subtracts, is unchecked, as are the density, the permittivity and the bonds.", "properties": {}}, "caveats": ["The barriers rest on the dipoles of the film's faces, which the potential and the assumed amount of hydrogen set, and the standard errors leave that out. The potential feels no long-range field, and nothing keeps a film unpolarised. So a stack's barriers are for the film's middle, between faces whose own can differ by 2 eV. An insulator that is grown on a sheet may meet it quite differently, and its screening of the sheet's gap isn't included.", "A stack has a gap if r²SCAN gives it over 0.3 eV at its one k-point. The others are averaged in, and the mean is unsound if they are the majority.", "By our own rule, a cell is partly crystallised if its cations' strongest Bragg peak is over half a perfect crystal's. Glassy ones have 0.15 to 0.4 of it, and some lie between.", "The hybrid's gaps of these glasses can miss those of real films by about 2 eV either way. Silica's is 9.9 eV against a measured 8.9 (Afanas'ev and Stesmans, 2000).", "The quick quench leaves defects in some films, such as molecules of water, or silicon with under four anions."], "this_stack": {"electron_barrier_ev": 2.833, "hole_barrier_ev": 1.502, "r2scan_gap_at_one_k_point_ev": 1.978}, "mean_of_all_stacks": {"electron_barrier_ev": 2.677, "hole_barrier_ev": 1.661, "percent_with_a_gap": 100.0}, "partly_crystallised": false, "strongest_bragg_peak_of_the_cations": 0.122, "closest_pair_across_without_hydrogen": {"atoms": "S–O", "angstrom": 3.02}, "hydrogens_on_no_anion": 0, "oxygens_with_two_or_more_hydrogens": 0, "quench_ps": 15.0, "structure_from_learned_potential": {"lattice_angstrom": [[11.0, 0.0, 0.0], [-5.5, 9.526, 0.0], [0.0, 0.0, 26.249]], "sites_fractional": [["Mo", 0.1802, 0.6704, 0.0596], ["S", 0.8454, 0.3358, 0.0002], ["S", 0.8479, 0.3369, 0.1182], ["Mo", 0.3456, 0.0032, 0.06], ["S", 0.0132, 0.6704, 0.0005], ["S", 0.014, 0.6706, 0.1186], ["Mo", 0.1785, 0.1701, 0.0598], ["S", 0.8454, 0.8368, 0.001], ["S", 0.8463, 0.8364, 0.1196], ["Mo", 0.3453, 0.5033, 0.0599], ["S", 0.0119, 0.1689, 0.0005], ["S", 0.0134, 0.1716, 0.1192], ["Mo", 0.5121, 0.8362, 0.0605], ["S", 0.1799, 0.5038, 0.0003], ["S", 0.1787, 0.5033, 0.1188], ["Mo", 0.5106, 0.3354, 0.0601], ["S", 0.1793, 0.0037, 0.0007], ["S", 0.1792, 0.0042, 0.1191], ["Mo", 0.6787, 0.6708, 0.0605], ["S", 0.3451, 0.3368, 0.0007], ["S", 0.3448, 0.3368, 0.1192], ["Mo", 0.847, 0.0035, 0.0605], ["S", 0.5124, 0.6706, 0.0011], ["S", 0.5114, 0.6692, 0.1196], ["Mo", 0.6792, 0.1697, 0.0599], ["S", 0.3472, 0.8376, 0.0008], ["S", 0.3449, 0.8369, 0.1191], ["Mo", 0.847, 0.5029, 0.0598], ["S", 0.5118, 0.1699, 0.0011], ["S", 0.5124, 0.1701, 0.1193], ["Mo", 0.0129, 0.837, 0.0599], ["S", 0.6791, 0.504, 0.002], ["S", 0.6783, 0.5022, 0.1188], ["Mo", 0.0131, 0.3364, 0.0592], ["S", 0.68, 0.0018, 0.0018], ["S", 0.6799, 0.0038, 0.1192], ["O", 0.7465, 0.3447, 0.339], ["O", 0.745, 0.0705, 0.3431], ["Hf", 0.5449, 0.1069, 0.7428], ["O", 0.8984, 0.0208, 0.582], ["O", 0.5077, 0.5061, 0.6528], ["B", 0.855, 0.3021, 0.7663], ["Hf", 0.645, 0.0146, 0.8381], ["O", 0.723, 0.2859, 0.4697], ["Hf", 0.3769, 0.9638, 0.4134], ["B", 0.6279, 0.174, 0.4424], ["Hf", 0.168, 0.3921, 0.3793], ["N", 0.5223, 0.8657, 0.5355], ["B", 0.2829, 0.2948, 0.7426], ["B", 0.9988, 0.0836, 0.2846], ["O", 0.1312, 0.2201, 0.417], ["O", 0.4715, 0.0703, 0.8148], ["B", 0.9234, 0.9812, 0.6292], ["O", 0.2719, 0.2494, 0.3194], ["B", 0.2091, 0.1086, 0.3272], ["Hf", 0.6376, 0.8757, 0.6863], ["N", 0.1531, 0.8036, 0.4186], ["N", 0.2849, 0.0212, 0.5936], ["O", 0.2192, 0.5402, 0.7921], ["O", 0.2878, 0.8359, 0.8063], ["O", 0.0224, 0.1949, 0.5221], ["O", 0.7628, 0.2262, 0.6289], ["N", 0.1288, 0.559, 0.3933], ["N", 0.51, 0.7897, 0.8568], ["B", 0.562, 0.8686, 0.5886], ["B", 0.4049, 0.4848, 0.6856], ["B", 0.3761, 0.196, 0.4845], ["B", 0.586, 0.0034, 0.514], ["N", 0.5083, 0.337, 0.3531], ["O", 0.3797, 0.5807, 0.4702], ["N", 0.0435, 0.9547, 0.6317], ["Hf", 0.3135, 0.6873, 0.5241], ["N", 0.969, 0.2951, 0.347], ["Hf", 0.6659, 0.9343, 0.4088], ["O", 0.57, 0.9158, 0.7653], ["O", 0.3239, 0.8564, 0.2557], ["O", 0.4303, 0.2959, 0.4468], ["B", 0.1479, 0.0029, 0.5916], ["B", 0.1794, 0.0919, 0.8229], ["O", 0.1153, 0.7842, 0.6575], ["O", 0.9752, 0.3822, 0.792], ["O", 0.8586, 0.3317, 0.7111], ["O", 0.9392, 0.1377, 0.261], ["O", 0.001, 0.507, 0.6179], ["B", 0.3253, 0.6392, 0.6553], ["O", 0.1007, 0.0306, 0.5438], ["B", 0.4887, 0.4995, 0.7807], ["O", 0.6666, 0.0289, 0.2418], ["B", 0.0034, 0.0824, 0.547], ["B", 0.7491, 0.2714, 0.5207], ["N", 0.8612, 0.3874, 0.5456], ["B", 0.1621, 0.3497, 0.6689], ["B", 0.8738, 0.1617, 0.3692], ["O", 0.5023, 0.2399, 0.6101], ["O", 0.741, 0.827, 0.4466], ["O", 0.3709, 0.9902, 0.7061], ["N", 0.408, 0.4278, 0.7369], ["O", 0.8441, 0.9713, 0.668], ["B", 0.8687, 0.8451, 0.4577], ["B", 0.4587, 0.6391, 0.3438], ["B", 0.5398, 0.6804, 0.8458], ["O", 0.9366, 0.7793, 0.7018], ["O", 0.581, 0.2822, 0.7144], ["O", 0.7545, 0.3224, 0.2249], ["N", 0.2157, 0.1778, 0.7777], ["O", 0.8245, 0.0234, 0.8451], ["N", 0.5804, 0.0284, 0.4582], ["O", 0.4924, 0.7302, 0.3045], ["O", 0.664, 0.4444, 0.8852], ["O", 0.5674, 0.1465, 0.303], ["B", 0.4933, 0.2838, 0.4034], ["O", 0.791, 0.5009, 0.6167], ["B", 0.8496, 0.4567, 0.2358], ["Hf", 0.9462, 0.4996, 0.3485], ["N", 0.5609, 0.9805, 0.6216], ["B", 0.0924, 0.1662, 0.7501], ["N", 0.2352, 0.0091, 0.8426], ["B", 0.0913, 0.5025, 0.7746], ["O", 0.5023, 0.6293, 0.7952], ["N", 0.3732, 0.485, 0.3442], ["N", 0.8768, 0.0901, 0.4139], ["Hf", 0.0252, 0.3487, 0.5668], ["O", 0.0554, 0.2946, 0.6352], ["B", 0.1967, 0.6942, 0.4175], ["B", 0.3305, 0.9696, 0.8208], ["N", 0.3362, 0.7571, 0.4413], ["O", 0.8371, 0.5679, 0.2207], ["O", 0.7044, 0.0911, 0.7032], ["O", 0.3937, 0.2326, 0.534], ["N", 0.0014, 0.9577, 0.4316], ["O", 0.5419, 0.4415, 0.8128], ["N", 0.5499, 0.1873, 0.4002], ["B", 0.7803, 0.2148, 0.6799], ["O", 0.1766, 0.7591, 0.5253], ["O", 0.4839, 0.9205, 0.3641], ["N", 0.3982, 0.7449, 0.6944], ["Hf", 0.5008, 0.9218, 0.2896], ["O", 0.9345, 0.6742, 0.3462], ["N", 0.6666, 0.1324, 0.5445], ["B", 0.0378, 0.8511, 0.6647], ["Hf", 0.3428, 0.8927, 0.6424], ["B", 0.5925, 0.2486, 0.3421], ["O", 0.9611, 0.1062, 0.77], ["N", 0.9626, 0.4692, 0.2714], ["Hf", 0.1123, 0.8721, 0.4912], ["O", 0.5979, 0.7862, 0.6144], ["O", 0.3026, 0.6965, 0.6107], ["B", 0.008, 0.0957, 0.4232], ["B", 0.661, 0.1138, 0.5994], ["O", 0.5029, 0.7062, 0.3933], ["B", 0.3935, 0.1629, 0.5784], ["B", 0.787, 0.6947, 0.7099], ["N", 0.0618, 0.0229, 0.3102], ["O", 0.3113, 0.0539, 0.4712], ["B", 0.9467, 0.0648, 0.8213], ["B", 0.4076, 0.6744, 0.4347], ["Hf", 0.6066, 0.4005, 0.6563], ["O", 0.7621, 0.5576, 0.7091], ["B", 0.3988, 0.3674, 0.3374], ["N", 0.2838, 0.4922, 0.6664], ["Hf", 0.0474, 0.8686, 0.3689], ["O", 0.054, 0.063, 0.8464], ["O", 0.1957, 0.4899, 0.5418], ["O", 0.6949, 0.7361, 0.7168], ["O", 0.6213, 0.0881, 0.9019], ["B", 0.8771, 0.4643, 0.5901], ["B", 0.6002, 0.5013, 0.8591], ["O", 0.5916, 0.6167, 0.8764], ["Hf", 0.7935, 0.225, 0.2827], ["O", 0.9008, 0.7694, 0.4908], ["O", 0.7383, 0.204, 0.79], ["N", 0.1648, 0.2585, 0.7081], ["O", 0.2553, 0.0311, 0.3549], ["Hf", 0.9582, 0.5839, 0.6826], ["Hf", 0.3748, 0.7348, 0.7749], ["O", 0.0716, 0.5834, 0.7386], ["H", 0.9103, 0.6551, 0.2343], ["H", 0.057, 0.4961, 0.2555], ["H", 0.2963, 0.8562, 0.2209], ["H", 0.6836, 0.0198, 0.206], ["H", 0.1604, 0.9321, 0.8644], ["H", 0.4794, 0.7869, 0.8937], ["H", 0.6966, 0.485, 0.9187], ["H", 0.5737, 0.1399, 0.9077]]}, "structure_after_r2scan": {"lattice_angstrom": [[11.0, 0.0, 0.0], [-5.5, 9.526, 0.0], [0.0, 0.0, 26.249]], "sites_fractional": [["Mo", 0.2232, 0.7079, 0.0559], ["S", 0.8893, 0.3742, 0.9961], ["S", 0.8919, 0.3758, 0.1147], ["Mo", 0.3899, 0.0414, 0.0562], ["S", 0.0569, 0.7084, 0.9963], ["S", 0.0568, 0.7079, 0.1154], ["Mo", 0.2231, 0.2081, 0.0561], ["S", 0.8899, 0.8753, 0.9966], ["S", 0.89, 0.8742, 0.1158], ["Mo", 0.39, 0.5417, 0.056], ["S", 0.0562, 0.2068, 0.9963], ["S", 0.0572, 0.2091, 0.1156], ["Mo", 0.5567, 0.875, 0.0565], ["S", 0.2239, 0.5418, 0.9961], ["S", 0.2226, 0.5408, 0.1153], ["Mo", 0.5557, 0.3745, 0.0562], ["S", 0.2233, 0.0413, 0.9966], ["S", 0.2229, 0.0412, 0.1156], ["Mo", 0.723, 0.7089, 0.0561], ["S", 0.3896, 0.3747, 0.9965], ["S", 0.3894, 0.3748, 0.1156], ["Mo", 0.8907, 0.0415, 0.0565], ["S", 0.5565, 0.7095, 0.9966], ["S", 0.5563, 0.7078, 0.1158], ["Mo", 0.7235, 0.2085, 0.0562], ["S", 0.3901, 0.8746, 0.9968], ["S", 0.3892, 0.8744, 0.1157], ["Mo", 0.8905, 0.5416, 0.0558], ["S", 0.5566, 0.2087, 0.9972], ["S", 0.5566, 0.2083, 0.1159], ["Mo", 0.0565, 0.8745, 0.056], ["S", 0.7234, 0.5421, 0.9973], ["S", 0.7228, 0.5414, 0.1151], ["Mo", 0.0568, 0.3745, 0.0553], ["S", 0.7246, 0.0415, 0.9974], ["S", 0.7239, 0.0421, 0.116], ["O", 0.7518, 0.3427, 0.3392], ["O", 0.7493, 0.0659, 0.347], ["Hf", 0.5225, 0.0937, 0.7436], ["O", 0.8801, 0.0108, 0.5798], ["O", 0.4925, 0.504, 0.6551], ["B", 0.831, 0.2901, 0.7689], ["Hf", 0.617, 0.9949, 0.838], ["O", 0.7173, 0.2833, 0.4717], ["Hf", 0.3791, 0.9632, 0.4143], ["B", 0.6292, 0.1711, 0.4429], ["Hf", 0.1905, 0.4014, 0.3936], ["N", 0.5126, 0.862, 0.5359], ["B", 0.255, 0.274, 0.7411], ["B", 0.0139, 0.0855, 0.2873], ["O", 0.133, 0.2062, 0.4187], ["O", 0.4414, 0.0502, 0.8141], ["B", 0.9068, 0.9734, 0.6272], ["O", 0.2832, 0.2427, 0.3169], ["B", 0.2192, 0.103, 0.3271], ["Hf", 0.6224, 0.8695, 0.6868], ["N", 0.1576, 0.8052, 0.4227], ["N", 0.2701, 0.0171, 0.5913], ["O", 0.1979, 0.5185, 0.7907], ["O", 0.2664, 0.8111, 0.8069], ["O", 0.0027, 0.1955, 0.5227], ["O", 0.739, 0.2226, 0.6316], ["N", 0.1327, 0.563, 0.3952], ["N", 0.4857, 0.7658, 0.8546], ["B", 0.5479, 0.8637, 0.5893], ["B", 0.3829, 0.4722, 0.6861], ["B", 0.3803, 0.1996, 0.4842], ["B", 0.5801, 0.0014, 0.5149], ["N", 0.5168, 0.3356, 0.3526], ["O", 0.331, 0.5328, 0.4531], ["N", 0.0283, 0.949, 0.63], ["Hf", 0.3004, 0.6896, 0.5259], ["N", 0.9722, 0.2961, 0.3571], ["Hf", 0.6664, 0.9277, 0.4121], ["O", 0.5477, 0.903, 0.7653], ["O", 0.3341, 0.8515, 0.2604], ["O", 0.4409, 0.2994, 0.4468], ["B", 0.1343, 0.0034, 0.5904], ["B", 0.1486, 0.0675, 0.8198], ["O", 0.099, 0.7771, 0.6565], ["O", 0.951, 0.3716, 0.7947], ["O", 0.8361, 0.3226, 0.7142], ["O", 0.9596, 0.1486, 0.2658], ["O", 0.9872, 0.5024, 0.621], ["B", 0.3078, 0.6288, 0.6555], ["O", 0.0946, 0.0436, 0.544], ["B", 0.4555, 0.4704, 0.781], ["O", 0.6849, 0.0207, 0.2462], ["B", 0.9883, 0.083, 0.5468], ["B", 0.7372, 0.2691, 0.523], ["N", 0.8455, 0.3876, 0.5482], ["B", 0.1387, 0.3389, 0.6686], ["B", 0.879, 0.1613, 0.3755], ["O", 0.4814, 0.2352, 0.6132], ["O", 0.737, 0.8202, 0.4521], ["O", 0.3504, 0.9809, 0.7052], ["N", 0.383, 0.4047, 0.7354], ["O", 0.8276, 0.964, 0.6663], ["B", 0.8658, 0.8376, 0.4615], ["B", 0.4656, 0.6323, 0.3457], ["B", 0.5123, 0.6543, 0.8447], ["O", 0.9176, 0.7699, 0.6989], ["O", 0.5638, 0.2723, 0.7168], ["O", 0.782, 0.3095, 0.2225], ["N", 0.1862, 0.1582, 0.7762], ["O", 0.8, 0.0133, 0.8465], ["N", 0.5819, 0.0264, 0.4592], ["O", 0.5086, 0.727, 0.3072], ["O", 0.6067, 0.3991, 0.8893], ["O", 0.5762, 0.1423, 0.3028], ["B", 0.5023, 0.2846, 0.4031], ["O", 0.7746, 0.4913, 0.6226], ["B", 0.8765, 0.4444, 0.2334], ["Hf", 0.9555, 0.4922, 0.3497], ["N", 0.5434, 0.9745, 0.622], ["B", 0.0639, 0.1534, 0.7498], ["N", 0.1981, 0.977, 0.8367], ["B", 0.0694, 0.4875, 0.7756], ["O", 0.481, 0.6061, 0.7936], ["N", 0.3793, 0.4786, 0.3468], ["N", 0.8775, 0.081, 0.4182], ["Hf", 0.0139, 0.3524, 0.5666], ["O", 0.0351, 0.2859, 0.6335], ["B", 0.1977, 0.6944, 0.4209], ["B", 0.3017, 0.9449, 0.8186], ["N", 0.3378, 0.7532, 0.446], ["O", 0.8688, 0.5565, 0.2151], ["O", 0.686, 0.0821, 0.7045], ["O", 0.3899, 0.2354, 0.534], ["N", 0.996, 0.9437, 0.4323], ["O", 0.4896, 0.4015, 0.816], ["N", 0.5547, 0.1843, 0.4001], ["B", 0.7584, 0.2079, 0.682], ["O", 0.1685, 0.7583, 0.5283], ["O", 0.4833, 0.914, 0.3661], ["N", 0.3811, 0.7335, 0.6944], ["Hf", 0.5143, 0.9194, 0.2928], ["O", 0.9464, 0.6708, 0.3466], ["N", 0.6539, 0.1296, 0.5463], ["B", 0.0212, 0.8437, 0.6625], ["Hf", 0.3242, 0.8844, 0.6419], ["B", 0.5988, 0.2464, 0.3416], ["O", 0.9334, 0.0963, 0.7706], ["N", 0.9798, 0.4588, 0.2732], ["Hf", 0.1147, 0.8805, 0.4936], ["O", 0.5807, 0.7794, 0.6154], ["O", 0.2877, 0.6894, 0.611], ["B", 0.0073, 0.0839, 0.4249], ["B", 0.6423, 0.1098, 0.601], ["O", 0.502, 0.7025, 0.396], ["B", 0.3804, 0.1611, 0.5782], ["B", 0.7694, 0.6884, 0.7117], ["N", 0.072, 0.0168, 0.3105], ["O", 0.315, 0.058, 0.4712], ["B", 0.9199, 0.051, 0.8213], ["B", 0.3942, 0.661, 0.4325], ["Hf", 0.5869, 0.3938, 0.6603], ["O", 0.7434, 0.5513, 0.7139], ["B", 0.4039, 0.3613, 0.3368], ["N", 0.263, 0.4802, 0.6666], ["Hf", 0.0524, 0.8622, 0.3701], ["O", 0.0247, 0.04, 0.8444], ["O", 0.1844, 0.4902, 0.5392], ["O", 0.6815, 0.7344, 0.7196], ["O", 0.5746, 0.0525, 0.9024], ["B", 0.861, 0.4575, 0.5942], ["B", 0.5505, 0.4618, 0.8618], ["O", 0.5526, 0.5839, 0.8773], ["Hf", 0.8064, 0.2206, 0.2873], ["O", 0.9033, 0.7712, 0.4969], ["O", 0.7137, 0.1898, 0.7922], ["N", 0.1365, 0.2458, 0.708], ["O", 0.2632, 0.0249, 0.3561], ["Hf", 0.9397, 0.5777, 0.6848], ["Hf", 0.3553, 0.7145, 0.7745], ["O", 0.0518, 0.5725, 0.7406], ["H", 0.9379, 0.6428, 0.2308], ["H", 0.069, 0.4622, 0.2609], ["H", 0.2961, 0.8897, 0.2366], ["H", 0.7014, 0.0228, 0.21], ["H", 0.1182, 0.8938, 0.8546], ["H", 0.4506, 0.7621, 0.8908], ["H", 0.6516, 0.4495, 0.9203], ["H", 0.5245, 0.1029, 0.9062]]}, "definitions": "The barrier for holes is the channel's valence edge less the insulator's, and that for electrons is the insulator's conduction edge less the channel's. By our own rule, the glass's valence edge passes over one filled level for every 20 anions, which in oxides usually puts it 0.2 to 0.7 eV under the highest, and with nitrogen can put it further. Its conduction edge passes over up to as many empty levels that are spread over fewer than ten atoms.", "run_times": ["r²SCAN and HSE06 on the channel in our DFT code, 2 runs (3 to 12 atoms): 8 to 30 s each on 16 vCPUs (AMD EPYC, Intel Xeon).", "melt, quench and vibrations of the glass with PET-MAD, 6 runs (122 atoms): 2,668 to 2,915 s each on 4 vCPUs (AMD EPYC).", "r²SCAN relaxation of the glass in our DFT code, 6 runs (122 atoms): 206 to 900 s each on 16 vCPUs (AMD EPYC).", "levels of the glass in our DFT code, once with HSE06 and twice with dielectric-dependent PBE0, 6 runs (122 atoms): 377 to 585 s each on 16 vCPUs (AMD EPYC, Intel Xeon).", "melt and quench of the film with PET-MAD, 16 runs (148 atoms): 1,436 to 3,678 s each on 4 vCPUs (AMD EPYC, Intel Xeon).", "relaxation of the sheet on the film with PET-MAD and D3, 16 runs (184 atoms): 449 to 815 s each on 4 vCPUs (AMD EPYC).", "r²SCAN+rVV10 relaxation of the stack in our DFT code, 16 runs (184 atoms): 86 to 371 s each on 16 vCPUs (AMD EPYC, Intel Xeon)."]}